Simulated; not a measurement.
{"material": "amorphous Zr₀.₆Hf₀.₄O₂ on GaAs", "family": "amorphous insulators on silicon, germanium and other cubic channels", "design": {"channel": "GaAs", "host": "Zr", "guest": "Hf", "share": 0.4, "nitrogen": 0}, "what": "one periodic stack of amorphous Zr₀.₆Hf₀.₄O₂ and GaAs(001), with two interfaces", "formula": "Ga48Hf17Zr25As40O96", "method": "A stack is periodic, with two abrupt interfaces on GaAs(001), and has no native oxide, interlayer, hydrogen or fixed charge. Both of the channel's faces end in Ga. The insulator has just enough extra anions to take the electrons of the faces' cut bonds. The insulator was melted and quenched between the faces by the learned potential PET-MAD, with every mass set to 25 u, under restraints that keep the channel whole, its back bonds free of anions, the anions apart and the film unpolarised. Then r²SCAN relaxed it for up to about eight steps at one k-point, with the channel's inner planes held, and lined up the two sides by the potentials at their atoms. The insulator's edges are medians over 6 cells of the glass alone, which PET-MAD quenched and r²SCAN relaxed. They are from PBE0 with 1/ε∞ of exact exchange, in one snapshot of PET-MAD's zero-point and 300 K vibrations. The channel's edges are HSE06's at r²SCAN's lattice, with the valence edge raised as spin–orbit coupling raises r²SCAN's. The code is our DFT code, but for the channel's lattice and spin–orbit shift and the glass's ε∞, which are VASP's.", "check_against_measurements": {"summary": "This method failed its check, against internal photoemission from one group on 12 channels and photoemission from seven groups on silicon. Between channels, a change in the insulator's conduction edge over the channel's valence edge was 0.68 eV off (root mean square), where 0.5 was allowed and predicting no change gives 0.70. A change of insulator was 0.69 eV off for electrons, against 0.64, and 0.87 for holes, against 0.92. Without silica, both were about twice as far off as predicting no change. Against internal photoemission, the conduction edges of insulators other than silica lay 0.5 eV too low on silicon, on average, and 0.5 eV too high on germanium. Barriers for holes were 0.7 eV too high on average, and Al₂O₃'s and HfO₂'s on silicon 0.9 to 2.3 eV too high. Nine of the alloy channels weren't compared, SiGe among them. The channel's gap, which the barrier for electrons subtracts, is unchecked, as are the density, the permittivity and the bonds.", "properties": {}}, "caveats": ["The potential feels no long-range field, and it sets where the ions near the interface end up, and so the interface's dipole. Melting eight pairs again in r²SCAN moved their mean barriers by up to 0.7 eV, and the standard errors leave that out.", "A stack has a gap if r²SCAN gives it over 0.3 eV at its one k-point. The others are averaged in, and the mean is unsound if they are the majority.", "By our own rule, a cell is partly crystallised if its cations' strongest Bragg peak is over half a perfect crystal's. Glassy ones have 0.15 to 0.4 of it, and some lie between.", "The hybrid's gaps of these glasses can miss those of real films by about 2 eV either way. Silica's is 9.9 eV against a measured 8.9 (Afanas'ev and Stesmans, 2000)."], "this_stack": {"electron_barrier_ev": 1.649, "hole_barrier_ev": 2.753, "r2scan_gap_at_one_k_point_ev": 1.821}, "mean_of_all_stacks": {"electron_barrier_ev": 1.685, "hole_barrier_ev": 2.717, "percent_with_a_gap": 100.0}, "partly_crystallised": false, "strongest_bragg_peak_of_the_cations": 0.338, "mean_atom_of_the_channel_faces": {"bonds_to_insulator_anions": 2.0, "bonds_to_insulator_cations": 0.0, "bonds_along_the_face": 0.0, "share_with_under_four_bonds": 0.0}, "largest_force_left_ev_angstrom": 0.041, "quench_ps": 14.1, "structure_from_learned_potential": {"lattice_angstrom": [[11.336, 0.0, 0.0], [0.0, 11.336, 0.0], [0.0, 0.0, 30.411]], "sites_fractional": [["Ga", 0.0172, 0.0182, 0.4656], ["Ga", 0.233, 0.2214, 0.4698], ["Ga", 0.0348, 0.5184, 0.4654], ["Ga", 0.2384, 0.7425, 0.4644], ["Ga", 0.5378, 0.0178, 0.4638], ["Ga", 0.7428, 0.2444, 0.4684], ["Ga", 0.5045, 0.5179, 0.4634], ["Ga", 0.7234, 0.7208, 0.4709], ["As", 0.135, 0.3703, 0.4214], ["As", 0.3794, 0.1208, 0.4228], ["As", 0.1228, 0.8769, 0.4193], ["As", 0.3745, 0.6323, 0.4173], ["As", 0.6256, 0.3776, 0.4216], ["As", 0.8776, 0.131, 0.4208], ["As", 0.6359, 0.8696, 0.4203], ["As", 0.8771, 0.623, 0.4245], ["Ga", 0.0012, 0.2531, 0.3734], ["Ga", 0.252, 0.9987, 0.3736], ["Ga", 0.9969, 0.7514, 0.374], ["Ga", 0.2539, 0.5002, 0.3728], ["Ga", 0.5, 0.2524, 0.3745], ["Ga", 0.7569, 0.0021, 0.3734], ["Ga", 0.5014, 0.7541, 0.3723], ["Ga", 0.7522, 0.4992, 0.3744], ["As", 0.125, 0.125, 0.3262], ["As", 0.375, 0.375, 0.3262], ["As", 0.125, 0.625, 0.3262], ["As", 0.375, 0.875, 0.3262], ["As", 0.625, 0.125, 0.3262], ["As", 0.875, 0.375, 0.3262], ["As", 0.625, 0.625, 0.3262], ["As", 0.875, 0.875, 0.3262], ["Ga", 0.0, 0.0, 0.2796], ["Ga", 0.25, 0.25, 0.2796], ["Ga", 0.0, 0.5, 0.2796], ["Ga", 0.25, 0.75, 0.2796], ["Ga", 0.5, 0.0, 0.2796], ["Ga", 0.75, 0.25, 0.2796], ["Ga", 0.5, 0.5, 0.2796], ["Ga", 0.75, 0.75, 0.2796], ["As", 0.125, 0.375, 0.233], ["As", 0.375, 0.125, 0.233], ["As", 0.125, 0.875, 0.233], ["As", 0.375, 0.625, 0.233], ["As", 0.625, 0.375, 0.233], ["As", 0.875, 0.125, 0.233], ["As", 0.625, 0.875, 0.233], ["As", 0.875, 0.625, 0.233], ["Ga", 0.0, 0.25, 0.1864], ["Ga", 0.25, 0.0, 0.1864], ["Ga", 0.0, 0.75, 0.1864], ["Ga", 0.25, 0.5, 0.1864], ["Ga", 0.5, 0.25, 0.1864], ["Ga", 0.75, 0.0, 0.1864], ["Ga", 0.5, 0.75, 0.1864], ["Ga", 0.75, 0.5, 0.1864], ["As", 0.125, 0.125, 0.1398], ["As", 0.375, 0.375, 0.1398], ["As", 0.125, 0.625, 0.1398], ["As", 0.375, 0.875, 0.1398], ["As", 0.625, 0.125, 0.1398], ["As", 0.875, 0.375, 0.1398], ["As", 0.625, 0.625, 0.1398], ["As", 0.875, 0.875, 0.1398], ["Ga", 0.9979, 0.0062, 0.0928], ["Ga", 0.2491, 0.2535, 0.092], ["Ga", 0.9945, 0.5106, 0.093], ["Ga", 0.2541, 0.7436, 0.0911], ["Ga", 0.5055, 0.0015, 0.0907], ["Ga", 0.7484, 0.2485, 0.0914], ["Ga", 0.4972, 0.5066, 0.091], ["Ga", 0.746, 0.7507, 0.092], ["As", 0.1305, 0.4001, 0.0473], ["As", 0.3822, 0.1352, 0.0454], ["As", 0.1251, 0.875, 0.0501], ["As", 0.3797, 0.6292, 0.0355], ["As", 0.6226, 0.3809, 0.0458], ["As", 0.8855, 0.1393, 0.0428], ["As", 0.6411, 0.8828, 0.0417], ["As", 0.8724, 0.6358, 0.0431], ["Ga", 0.9985, 0.2965, 0.0002], ["Ga", 0.2584, 0.9935, 0.0074], ["Ga", 0.9801, 0.7896, 0.0], ["Ga", 0.2519, 0.4942, 0.9874], ["Ga", 0.4639, 0.3018, 0.9983], ["Ga", 0.7819, 0.0041, 0.9925], ["Ga", 0.4942, 0.7883, 0.994], ["Ga", 0.7666, 0.4875, 0.9991], ["O", 0.0726, 0.8907, 0.7322], ["O", 0.2313, 0.4581, 0.5872], ["O", 0.9965, 0.211, 0.5787], ["O", 0.7251, 0.4764, 0.5731], ["Zr", 0.3751, 0.8998, 0.9114], ["O", 0.797, 0.7966, 0.6969], ["Hf", 0.181, 0.7527, 0.7234], ["Zr", 0.9033, 0.3004, 0.906], ["O", 0.9067, 0.1071, 0.9105], ["Zr", 0.6915, 0.6536, 0.6795], ["Zr", 0.342, 0.6817, 0.8103], ["O", 0.0475, 0.5984, 0.8624], ["Hf", 0.5473, 0.0468, 0.8095], ["O", 0.3127, 0.8312, 0.5055], ["O", 0.0379, 0.3475, 0.8602], ["O", 0.2731, 0.2515, 0.5285], ["O", 0.2818, 0.8012, 0.6656], ["O", 0.0299, 0.8609, 0.8705], ["O", 0.2078, 0.5497, 0.9313], ["O", 0.0074, 0.4673, 0.5224], ["O", 0.4495, 0.5197, 0.7711], ["O", 0.6584, 0.0655, 0.9604], ["O", 0.0382, 0.7165, 0.9523], ["O", 0.3044, 0.7563, 0.8709], ["Hf", 0.573, 0.1543, 0.9177], ["O", 0.2526, 0.2176, 0.6145], ["O", 0.5386, 0.0074, 0.6708], ["Hf", 0.1683, 0.4599, 0.8762], ["O", 0.672, 0.1497, 0.7762], ["O", 0.5435, 0.2864, 0.5584], ["Hf", 0.7887, 0.2993, 0.7778], ["Zr", 0.4314, 0.1415, 0.6484], ["O", 0.5187, 0.7901, 0.9303], ["Hf", 0.9288, 0.9189, 0.6887], ["O", 0.3999, 0.02, 0.7692], ["O", 0.5456, 0.4406, 0.8507], ["O", 0.2123, 0.9733, 0.58], ["O", 0.6964, 0.9138, 0.8198], ["O", 0.2389, 0.6997, 0.5922], ["O", 0.9684, 0.0321, 0.8227], ["O", 0.0256, 0.7534, 0.5672], ["O", 0.523, 0.3149, 0.9404], ["Zr", 0.6702, 0.1024, 0.7102], ["Zr", 0.6494, 0.4337, 0.9065], ["O", 0.4953, 0.5229, 0.59], ["O", 0.7645, 0.8937, 0.8974], ["Zr", 0.3862, 0.3794, 0.559], ["O", 0.6068, 0.6183, 0.4941], ["O", 0.6647, 0.6678, 0.7499], ["O", 0.0589, 0.3902, 0.669], ["O", 0.6351, 0.396, 0.7583], ["Hf", 0.6286, 0.3646, 0.6157], ["O", 0.1594, 0.7601, 0.7933], ["Hf", 0.874, 0.586, 0.8423], ["O", 0.3268, 0.0485, 0.6913], ["O", 0.4642, 0.1944, 0.8327], ["O", 0.5126, 0.7032, 0.8241], ["O", 0.5485, 0.2285, 0.6964], ["Zr", 0.2422, 0.2074, 0.9278], ["Zr", 0.0221, 0.2406, 0.7103], ["O", 0.7158, 0.6987, 0.6158], ["O", 0.2144, 0.2596, 0.7012], ["O", 0.7548, 0.7573, 0.5296], ["O", 0.5213, 0.9636, 0.5213], ["Zr", 0.1278, 0.8346, 0.6132], ["Zr", 0.2397, 0.3762, 0.6515], ["Hf", 0.0515, 0.9973, 0.9213], ["Hf", 0.6011, 0.1096, 0.5583], ["Hf", 0.0504, 0.1985, 0.8184], ["O", 0.7109, 0.6478, 0.8557], ["O", 0.9891, 0.1062, 0.6696], ["O", 0.7666, 0.028, 0.5704], ["Hf", 0.8879, 0.3857, 0.565], ["O", 0.9407, 0.9382, 0.5087], ["O", 0.9226, 0.9285, 0.9713], ["O", 0.9612, 0.9384, 0.6145], ["O", 0.8015, 0.4808, 0.7997], ["O", 0.8172, 0.2295, 0.7164], ["Hf", 0.7435, 0.8264, 0.7633], ["O", 0.4352, 0.3278, 0.6364], ["O", 0.1366, 0.12, 0.8819], ["O", 0.1244, 0.1136, 0.4957], ["O", 0.7852, 0.0219, 0.6682], ["O", 0.8304, 0.4631, 0.8887], ["O", 0.069, 0.2909, 0.943], ["Hf", 0.0136, 0.869, 0.7985], ["Zr", 0.1137, 0.5879, 0.5601], ["Zr", 0.3884, 0.3474, 0.8208], ["O", 0.613, 0.4786, 0.6685], ["O", 0.8383, 0.5538, 0.6895], ["O", 0.1604, 0.0795, 0.9682], ["Zr", 0.6113, 0.5535, 0.7997], ["O", 0.6666, 0.541, 0.9556], ["O", 0.2248, 0.2505, 0.8068], ["Zr", 0.9952, 0.5644, 0.6702], ["O", 0.6026, 0.9386, 0.745], ["O", 0.8149, 0.3001, 0.5171], ["O", 0.1984, 0.8901, 0.9252], ["O", 0.7215, 0.274, 0.9114], ["Zr", 0.3881, 0.8928, 0.5569], ["O", 0.2927, 0.3324, 0.8831], ["O", 0.1012, 0.1244, 0.7562], ["O", 0.8727, 0.3775, 0.973], ["O", 0.9873, 0.5304, 0.6023], ["O", 0.3513, 0.7675, 0.7489], ["O", 0.3922, 0.093, 0.9215], ["O", 0.6526, 0.1034, 0.8629], ["Zr", 0.6276, 0.635, 0.5657], ["O", 0.3751, 0.8996, 0.9803], ["Zr", 0.8719, 0.8716, 0.559], ["O", 0.3922, 0.2984, 0.7545], ["Zr", 0.6292, 0.8064, 0.8747], ["O", 0.6348, 0.1346, 0.4903], ["Hf", 0.8124, 0.0343, 0.8599], ["O", 0.3441, 0.5167, 0.6724], ["O", 0.144, 0.6276, 0.4921], ["O", 0.856, 0.2239, 0.8366], ["Zr", 0.4374, 0.907, 0.7121], ["O", 0.3122, 0.3402, 0.9765], ["O", 0.4041, 0.4539, 0.5033], ["O", 0.6459, 0.1771, 0.6194], ["O", 0.5131, 0.7335, 0.6755], ["O", 0.2762, 0.5178, 0.8294], ["Hf", 0.1577, 0.1464, 0.5659], ["Zr", 0.8517, 0.1295, 0.6205], ["O", 0.4461, 0.0586, 0.5884], ["Zr", 0.4989, 0.4043, 0.7165], ["O", 0.4909, 0.9311, 0.8604], ["Hf", 0.3908, 0.6632, 0.6368], ["O", 0.9727, 0.3085, 0.7702], ["O", 0.8696, 0.9471, 0.752], ["O", 0.0363, 0.7607, 0.6647], ["O", 0.8143, 0.31, 0.6196], ["Zr", 0.2795, 0.1546, 0.7514], ["O", 0.4762, 0.7556, 0.5825], ["Zr", 0.131, 0.731, 0.9003], ["O", 0.8865, 0.745, 0.8007], ["O", 0.1185, 0.5945, 0.7166]]}, "structure_after_r2scan": {"lattice_angstrom": [[11.336, 0.0, 0.0], [0.0, 11.336, 0.0], [0.0, 0.0, 30.411]], "sites_fractional": [["Ga", 0.0175, 0.0126, 0.466], ["Ga", 0.2333, 0.2173, 0.4718], ["Ga", 0.0303, 0.5139, 0.4664], ["Ga", 0.2372, 0.7363, 0.4657], ["Ga", 0.5357, 0.0142, 0.4633], ["Ga", 0.7423, 0.2388, 0.4696], ["Ga", 0.5077, 0.5138, 0.4618], ["Ga", 0.723, 0.7167, 0.4714], ["As", 0.1341, 0.3669, 0.423], ["As", 0.3785, 0.1198, 0.4232], ["As", 0.1242, 0.8729, 0.4198], ["As", 0.3745, 0.6302, 0.4177], ["As", 0.6291, 0.3738, 0.4215], ["As", 0.8781, 0.1275, 0.4217], ["As", 0.6354, 0.8662, 0.4206], ["As", 0.8769, 0.6214, 0.4247], ["Ga", 0.0007, 0.2515, 0.3738], ["Ga", 0.2514, 0.9978, 0.3737], ["Ga", 0.9967, 0.7501, 0.374], ["Ga", 0.2522, 0.4982, 0.3734], ["Ga", 0.4998, 0.2512, 0.3745], ["Ga", 0.7558, 0.0006, 0.3737], ["Ga", 0.5006, 0.753, 0.3723], ["Ga", 0.7523, 0.4985, 0.3741], ["As", 0.125, 0.125, 0.3262], ["As", 0.375, 0.375, 0.3262], ["As", 0.125, 0.625, 0.3262], ["As", 0.375, 0.875, 0.3262], ["As", 0.625, 0.125, 0.3262], ["As", 0.875, 0.375, 0.3262], ["As", 0.625, 0.625, 0.3262], ["As", 0.875, 0.875, 0.3262], ["Ga", 0.0, 0.0, 0.2796], ["Ga", 0.25, 0.25, 0.2796], ["Ga", 0.0, 0.5, 0.2796], ["Ga", 0.25, 0.75, 0.2796], ["Ga", 0.5, 0.0, 0.2796], ["Ga", 0.75, 0.25, 0.2796], ["Ga", 0.5, 0.5, 0.2796], ["Ga", 0.75, 0.75, 0.2796], ["As", 0.125, 0.375, 0.233], ["As", 0.375, 0.125, 0.233], ["As", 0.125, 0.875, 0.233], ["As", 0.375, 0.625, 0.233], ["As", 0.625, 0.375, 0.233], ["As", 0.875, 0.125, 0.233], ["As", 0.625, 0.875, 0.233], ["As", 0.875, 0.625, 0.233], ["Ga", 0.0, 0.25, 0.1864], ["Ga", 0.25, 0.0, 0.1864], ["Ga", 0.0, 0.75, 0.1864], ["Ga", 0.25, 0.5, 0.1864], ["Ga", 0.5, 0.25, 0.1864], ["Ga", 0.75, 0.0, 0.1864], ["Ga", 0.5, 0.75, 0.1864], ["Ga", 0.75, 0.5, 0.1864], ["As", 0.125, 0.125, 0.1398], ["As", 0.375, 0.375, 0.1398], ["As", 0.125, 0.625, 0.1398], ["As", 0.375, 0.875, 0.1398], ["As", 0.625, 0.125, 0.1398], ["As", 0.875, 0.375, 0.1398], ["As", 0.625, 0.625, 0.1398], ["As", 0.875, 0.875, 0.1398], ["Ga", 0.996, 0.0055, 0.0927], ["Ga", 0.2478, 0.2531, 0.0919], ["Ga", 0.9935, 0.5097, 0.0931], ["Ga", 0.2538, 0.7414, 0.0913], ["Ga", 0.5045, 0.0004, 0.0909], ["Ga", 0.7474, 0.2476, 0.0916], ["Ga", 0.4963, 0.5049, 0.091], ["Ga", 0.7449, 0.7504, 0.0921], ["As", 0.1215, 0.3914, 0.0473], ["As", 0.3777, 0.1296, 0.0457], ["As", 0.1175, 0.8671, 0.0513], ["As", 0.3735, 0.6209, 0.0361], ["As", 0.6158, 0.3731, 0.0465], ["As", 0.8765, 0.1318, 0.0427], ["As", 0.6341, 0.8783, 0.0419], ["As", 0.8657, 0.6278, 0.0437], ["Ga", 0.985, 0.2875, 0.0009], ["Ga", 0.2529, 0.9836, 0.0099], ["Ga", 0.9704, 0.7816, 0.0014], ["Ga", 0.242, 0.4827, 0.9882], ["Ga", 0.4581, 0.292, 0.9978], ["Ga", 0.7676, 0.9979, 0.9918], ["Ga", 0.4874, 0.7777, 0.9954], ["Ga", 0.7577, 0.4775, 0.9999], ["O", 0.0635, 0.8824, 0.7333], ["O", 0.2347, 0.4482, 0.5851], ["O", 0.9915, 0.1972, 0.5795], ["O", 0.7229, 0.467, 0.5763], ["Zr", 0.3651, 0.8899, 0.9139], ["O", 0.7908, 0.7815, 0.6973], ["Hf", 0.1736, 0.7456, 0.7237], ["Zr", 0.8923, 0.284, 0.9046], ["O", 0.8949, 0.0899, 0.9106], ["Zr", 0.6824, 0.6352, 0.6807], ["Zr", 0.332, 0.668, 0.8112], ["O", 0.0358, 0.5871, 0.8628], ["Hf", 0.5424, 0.0321, 0.8122], ["O", 0.3065, 0.8234, 0.5084], ["O", 0.0307, 0.3324, 0.8596], ["O", 0.2738, 0.2426, 0.5314], ["O", 0.2765, 0.7952, 0.667], ["O", 0.0159, 0.8542, 0.8712], ["O", 0.1945, 0.5387, 0.9325], ["O", 0.9962, 0.4662, 0.5238], ["O", 0.4375, 0.5192, 0.767], ["O", 0.6465, 0.0578, 0.9585], ["O", 0.0274, 0.7123, 0.9526], ["O", 0.2931, 0.7432, 0.8717], ["Hf", 0.5616, 0.1471, 0.9142], ["O", 0.2338, 0.2028, 0.6192], ["O", 0.5208, 0.0029, 0.6705], ["Hf", 0.1561, 0.4497, 0.8773], ["O", 0.6556, 0.1372, 0.7759], ["O", 0.5548, 0.2825, 0.5565], ["Hf", 0.7698, 0.2866, 0.7799], ["Zr", 0.4108, 0.1404, 0.6503], ["O", 0.5098, 0.7782, 0.9322], ["Hf", 0.9184, 0.9076, 0.6892], ["O", 0.3953, 0.0184, 0.7715], ["O", 0.5339, 0.4294, 0.8513], ["O", 0.2066, 0.9643, 0.5819], ["O", 0.6819, 0.8976, 0.8195], ["O", 0.2351, 0.6882, 0.5948], ["O", 0.9733, 0.0248, 0.8189], ["O", 0.0227, 0.7405, 0.5692], ["O", 0.5171, 0.3079, 0.9406], ["Zr", 0.6534, 0.089, 0.7085], ["Zr", 0.6438, 0.4292, 0.9066], ["O", 0.4875, 0.5268, 0.5901], ["O", 0.7579, 0.8727, 0.8965], ["Zr", 0.3914, 0.3718, 0.5572], ["O", 0.6081, 0.6125, 0.4943], ["O", 0.6595, 0.6541, 0.7508], ["O", 0.0688, 0.3733, 0.6762], ["O", 0.6207, 0.385, 0.759], ["Hf", 0.6274, 0.3514, 0.6176], ["O", 0.1484, 0.7471, 0.7941], ["Hf", 0.861, 0.5737, 0.8429], ["O", 0.3106, 0.0375, 0.6939], ["O", 0.467, 0.175, 0.8487], ["O", 0.5011, 0.6897, 0.8254], ["O", 0.5385, 0.2225, 0.6933], ["Zr", 0.2296, 0.1919, 0.9316], ["Zr", 0.9842, 0.2363, 0.7093], ["O", 0.7068, 0.6847, 0.6179], ["O", 0.3122, 0.2755, 0.698], ["O", 0.7538, 0.75, 0.5309], ["O", 0.5156, 0.9613, 0.521], ["Zr", 0.1249, 0.8239, 0.6147], ["Zr", 0.238, 0.3706, 0.6485], ["Hf", 0.0422, 0.9852, 0.9248], ["Hf", 0.5971, 0.1052, 0.5579], ["Hf", 0.0447, 0.1915, 0.8153], ["O", 0.6968, 0.6274, 0.8584], ["O", 0.9727, 0.0942, 0.6713], ["O", 0.7621, 0.0156, 0.5698], ["Hf", 0.884, 0.3762, 0.5669], ["O", 0.9454, 0.9312, 0.5101], ["O", 0.911, 0.9203, 0.9739], ["O", 0.9554, 0.9257, 0.6164], ["O", 0.787, 0.4658, 0.8018], ["O", 0.7994, 0.2212, 0.7174], ["Hf", 0.733, 0.815, 0.7624], ["O", 0.4325, 0.3169, 0.6251], ["O", 0.1265, 0.1063, 0.8862], ["O", 0.1239, 0.1091, 0.4965], ["O", 0.7728, 0.0096, 0.669], ["O", 0.8269, 0.4518, 0.8902], ["O", 0.0543, 0.277, 0.9444], ["Hf", 0.005, 0.8549, 0.799], ["Zr", 0.113, 0.5787, 0.5605], ["Zr", 0.3847, 0.3243, 0.8319], ["O", 0.5996, 0.4642, 0.6707], ["O", 0.8357, 0.5392, 0.6902], ["O", 0.148, 0.0665, 0.9724], ["Zr", 0.5979, 0.5393, 0.7983], ["O", 0.6585, 0.5332, 0.9566], ["O", 0.2237, 0.225, 0.8101], ["Zr", 0.994, 0.5544, 0.6725], ["O", 0.5922, 0.9246, 0.7433], ["O", 0.8111, 0.2879, 0.5202], ["O", 0.1887, 0.8779, 0.9267], ["O", 0.7107, 0.2659, 0.9086], ["Zr", 0.3856, 0.8918, 0.5576], ["O", 0.2764, 0.3198, 0.8876], ["O", 0.1023, 0.1474, 0.7474], ["O", 0.8584, 0.3652, 0.9739], ["O", 0.9979, 0.5115, 0.6063], ["O", 0.3411, 0.7651, 0.7512], ["O", 0.3787, 0.0796, 0.9258], ["O", 0.6568, 0.0829, 0.8638], ["Zr", 0.6247, 0.628, 0.5657], ["O", 0.3657, 0.8862, 0.9827], ["Zr", 0.8711, 0.8635, 0.5588], ["O", 0.412, 0.2767, 0.7693], ["Zr", 0.6178, 0.7904, 0.8759], ["O", 0.6334, 0.1285, 0.4901], ["Hf", 0.8119, 0.0133, 0.8594], ["O", 0.3417, 0.5082, 0.6704], ["O", 0.1429, 0.6194, 0.4931], ["O", 0.8468, 0.2077, 0.837], ["Zr", 0.4246, 0.8959, 0.7116], ["O", 0.304, 0.3297, 0.9783], ["O", 0.4103, 0.4457, 0.5014], ["O", 0.6517, 0.1668, 0.6191], ["O", 0.5058, 0.7227, 0.6768], ["O", 0.2721, 0.5009, 0.8322], ["Hf", 0.1526, 0.1356, 0.5665], ["Zr", 0.8428, 0.1164, 0.6195], ["O", 0.44, 0.0608, 0.5888], ["Zr", 0.4726, 0.391, 0.7186], ["O", 0.4827, 0.9201, 0.8633], ["Hf", 0.3914, 0.653, 0.6346], ["O", 0.953, 0.2997, 0.7714], ["O", 0.8588, 0.9359, 0.7528], ["O", 0.0325, 0.7481, 0.6665], ["O", 0.8183, 0.3007, 0.6233], ["Zr", 0.2861, 0.1543, 0.7506], ["O", 0.4754, 0.7562, 0.5833], ["Zr", 0.1192, 0.7216, 0.9002], ["O", 0.8732, 0.7343, 0.8022], ["O", 0.1145, 0.5854, 0.7195]]}, "definitions": "The barrier for holes is the channel's valence edge less the insulator's, and that for electrons is the insulator's conduction edge less the channel's. By our own rule, the glass's valence edge passes over one filled level for every 20 anions, which in oxides usually puts it 0.2 to 0.7 eV under the highest, and with nitrogen can put it further. Its conduction edge passes over up to as many empty levels that are spread over fewer than ten atoms.", "run_times": ["r²SCAN and HSE06 on the channel's crystal in our DFT code (8 atoms): 46 s on 16 vCPUs (Intel Xeon).", "melt, quench and vibrations of the glass with PET-MAD, 6 runs (99 atoms): 1,718 to 1,877 s each on 4 vCPUs (AMD EPYC).", "r²SCAN relaxation of the glass in our DFT code, 6 runs (99 atoms): 141 to 843 s each on 16 vCPUs (AMD EPYC, Intel Xeon).", "levels of the glass in our DFT code, once with HSE06 and twice with dielectric-dependent PBE0, 6 runs (99 atoms): 269 to 452 s each on 16 vCPUs (AMD EPYC).", "melt and quench of the insulator on the channel with PET-MAD, 10 runs (226 atoms): 507 to 1,978 s each on 16 vCPUs (AMD EPYC, Intel Xeon).", "r²SCAN relaxation of the stack in our DFT code, 10 runs (226 atoms): 268 to 491 s each on 16 vCPUs (AMD EPYC, Intel Xeon)."]}